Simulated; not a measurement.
{"material": "P6₃/mmc Cr₂AlC(0001) on Pnma Cr₃C(001)", "family": "joints between two conductors", "design": {"substrate": "Cr3C", "film": "Cr2AlC", "fit": 1}, "method": "One abrupt interface between two stoichiometric slabs in vacuum, at 0 K, with the film strained to the substrate. Indices are on the axes of each space group's standard setting. Each crystal was relaxed beforehand in r²SCAN+rVV10 in VASP. The learned potential PET-MAD ranked its faces and endings, and with D3 chose the arrangement, and but for magnetic metals and some other magnets set the film's thinning and inner displacements and each slab's far face, which DFT holds as they are. r²SCAN+rVV10 in our DFT code (PAW, 480 eV, dipole correction) relaxed up to 6 Å on each side of the interface, and the same atoms of each slab alone, for up to three pairs of endings. The values are those of the pair with the highest work of separation less the cost of its two cuts, which is the potential's less what the bare slabs gain in DFT.", "check_against_measurements": {"summary": "The works were compared with published values for 30 pairs. The 6 pairs of solid elements, whose values rest on estimated surface energies, were 0.27 J/m² off (root mean square), but the 24 of a metal on a carbide, nitride or boride, mostly measured as liquid drops and then raised by 28% (the median by which the solid metals' calculated surface energies exceed their liquids' measured surface tensions), were 1.3 J/m² too high on average, and their differences hardly beat predicting none (1.15 against 1.26 J/m²). The work functions of 41 faces, nearly all of elements, were 0.31 eV off, and 0.11 eV too low on average. Works between other compounds, and the distance, are unchecked. About a fifth of the library was added after this comparison: most of its magnets, ordered alloys and semimetals, every crystal of over 24 atoms, and those with Pr, Nd or a noble gas.", "properties": {"work of separation": {"bar": "missed, with an error in a change of 1.18 J/m², against a bar of 0.45 and 1.44 for predicting no change", "least_change_taken_as_resolved": "1.45 J/m²"}, "contact potential": {"bar": "missed, with an error in a change of 0.41 eV, against a bar of 0.30 and 0.82 for predicting no change", "least_change_taken_as_resolved": "0.45 eV"}}}, "warnings": ["Cr₂AlC is taken to have no magnetic order, and so has no spin here, whether or not r²SCAN would give it a moment.", "Nothing tests how far the two crystals would react in time, or whether this interface could be grown. Other faces, endings or oxygen contents can give very different values."], "caution": "Some of these results are doubtful; see the notes after them.", "substrate": {"formula": "Cr3C", "space_group": "Pnma", "lattice_lengths_A": [5.187, 6.558, 4.47], "face": "(001)", "cells_in_the_ending": 1, "outer_planes_before_relaxing": "Cr₃, Cr₃ at 0.8 Å, C at 1.2 Å, C at 1.9 Å", "on_the_relaxed_bare_face": "each element's outermost atom lies at a depth of 0.0 Å for Cr and 1.1 Å for C", "bare_work_function_eV": 4.44}, "film": {"formula": "Cr2AlC", "space_group": "P6_3/mmc", "lattice_lengths_A": [2.824, 2.824, 12.603], "face": "(0001)", "cells_in_the_ending": 1, "outer_planes_before_relaxing": "Cr, C at 1.1 Å, Cr at 2.1 Å", "on_the_relaxed_bare_face": "each element's outermost atom lies at a depth of 0.0 Å for Cr, 1.0 Å for C and 4.2 Å for Al", "note": "The lattice lengths are the unstrained crystal's, and the bare levels the strained film's.", "bare_work_function_eV": 4.75}, "fit": "15 cells of Cr₂AlC(0001) on 3 of Cr₃C(001), with [1-210] along [110], in 102.1 Å² and 264 atoms; the film is strained by −0.1% and −1.5% in the plane and +0.3% along its normal", "values": {"work_of_separation_J_per_m2": 5.94, "shortest_distance_across_A": 2.21, "contact_potential_eV": 0.32}, "standard_errors": {"work_of_separation_J_per_m2": 0.23, "contact_potential_eV": 0.1, "shortest_distance_across_A": 0.09}, "definitions": {"work_of_separation_J_per_m2": "The energy to part the interface into two relaxed slabs, with the film still strained.", "shortest_distance_across_A": "The shortest distance between an atom of the substrate and one of the film.", "contact_potential_eV": "The film's work function less the substrate's, on the bare faces that join.", "standard_errors": "Rough allowances for tied endings, a field in a slab, charge in r²SCAN's bands or a semimetal's gap on the k-mesh. They aren't statistical, and leave out the method's own error."}, "search": ["the learned potential PET-MAD, with D3's dispersion, relaxed 96 placings of 6 pairs of endings, and has a work of separation of 6.10 J/m² for this one", "Cr₃C ends, before relaxing and in one cell of its face, in Cr₃, Cr₃ at 0.8 Å, C at 1.2 Å, C at 1.9 Å", "Cr₂AlC ends, before relaxing and in one cell of its face, in Cr, C at 1.1 Å, Cr at 2.1 Å"], "other_endings": ["in the same DFT with Cr₃C ending in C, Cr₃ at 0.4 Å, Cr₃ at 1.2 Å, C at 1.6 Å, which ranks 0.24 J/m² behind: contact potential +0.11 eV and work of separation 5.48 J/m², with a bare work function of 4.64 eV for Cr₃C and Cr–C nearest across (its joined cell's furthest atom, of C, moved 0.53 Å)", "in the same DFT with Cr₃C ending in C, C at 0.6 Å, Cr₃ at 1.0 Å, Cr₃ at 1.8 Å, which ranks 0.79 J/m² behind: contact potential +0.02 eV and work of separation 5.26 J/m², with a bare work function of 4.73 eV for Cr₃C and Cr–C nearest across (its joined cell's furthest atom, of C, moved 0.52 Å)", "another pair of endings ties with the first, in this ranking or in the potential's alone, so its values could have come first"], "bonding": "shortest distance across 2.21 Å (Cr–Cr, the film's atom first); contacts within 1.17 times their covalent radii and 0.7 Å of both atoms' shortest: Cr–Cr 44.1 per nm² at 2.21–2.98 Å", "structure": {"cell_A": [[5.187, 6.558, 0.0], [-10.374, 6.558, 0.0], [0.0, 0.0, 38.4]], "symbols": "C C Cr Cr Cr Cr Cr Cr C C Cr Cr Cr Cr Cr Cr C C Cr Cr Cr Cr Cr Cr C C Cr Cr Cr Cr Cr Cr C C Cr Cr Cr Cr Cr Cr C C Cr Cr Cr Cr Cr Cr C C Cr Cr Cr Cr Cr Cr C C Cr Cr Cr Cr Cr Cr C C Cr Cr Cr Cr Cr Cr C C Cr Cr Cr Cr Cr Cr C C Cr Cr Cr Cr Cr Cr C C Cr Cr Cr Cr Cr Cr C C Cr Cr Cr Cr Cr Cr C C Cr Cr Cr Cr Cr Cr C C Cr Cr Cr Cr Cr Cr C C Cr Cr Cr Cr Cr Cr C C Cr Cr Cr Cr Cr Cr C C Cr Cr Cr Cr Cr Cr Al Cr C Cr Al Cr C Cr Al Cr C Cr Al Cr C Cr Al Cr C Cr Al Cr C Cr Al Cr C Cr Al Cr C Cr Al Cr C Cr Al Cr C Cr Al Cr C Cr Al Cr C Cr Al Cr C Cr Al Cr C Cr Al Cr C Cr Al Cr C Cr Al Cr C Cr Al Cr C Cr Al Cr C Cr Al Cr C Cr Al Cr C Cr Al Cr C Cr Al Cr C Cr Al Cr C Cr Al Cr C Cr Al Cr C Cr Al Cr C Cr Al Cr C Cr Al Cr C Cr Al Cr C Cr", "substrate_atoms": 144, "positions_from_the_learned_potential_A": [[-6.92, 4.92, 6.57], [-3.08, 8.2, 7.4], [-5.29, 4.92, 7.43], [-1.73, 6.83, 7.37], [-1.73, 9.56, 7.37], [-4.26, 6.9, 8.2], [-4.26, 9.5, 8.2], [-2.79, 11.48, 8.13], [-0.61, 8.2, 8.51], [-4.55, 11.47, 9.26], [-2.42, 8.2, 9.52], [-6.15, 6.2, 9.55], [-0.96, 10.2, 9.55], [-8.7, 6.19, 10.41], [-3.51, 10.21, 10.42], [-5.05, 8.2, 10.41], [-7.11, 4.92, 10.83], [-3.25, 8.2, 11.39], [-5.32, 4.92, 11.8], [-1.69, 6.92, 11.82], [-1.69, 9.47, 11.82], [-4.28, 6.92, 12.63], [-4.28, 9.47, 12.63], [-2.72, 11.48, 12.66], [-0.65, 8.2, 13.03], [-4.53, 11.48, 13.66], [-2.46, 8.2, 14.03], [-6.09, 6.2, 14.06], [-0.9, 10.2, 14.06], [-8.69, 6.2, 14.87], [-3.52, 10.2, 14.87], [-5.05, 8.2, 14.89], [-7.15, 4.92, 15.18], [-3.27, 8.17, 15.88], [-5.38, 4.9, 16.24], [-1.67, 6.94, 16.33], [-1.68, 9.41, 16.31], [-4.32, 6.88, 17.08], [-4.22, 9.48, 17.11], [-2.69, 11.47, 17.03], [-0.71, 8.22, 17.54], [-4.42, 11.54, 18.04], [-2.36, 8.12, 18.75], [-6.14, 5.85, 18.79], [-0.83, 10.15, 18.64], [-8.49, 6.29, 19.13], [-3.13, 10.36, 19.17], [-4.74, 8.14, 19.23], [3.45, 4.92, 6.57], [-8.27, 8.2, 7.4], [-5.29, 11.48, 7.43], [-6.92, 6.83, 7.37], [-6.92, 9.56, 7.37], [-9.45, 6.9, 8.2], [0.93, 2.94, 8.2], [2.4, 4.92, 8.13], [-5.8, 8.2, 8.51], [0.64, 4.92, 9.26], [-7.61, 8.2, 9.52], [4.22, 6.2, 9.55], [-6.15, 10.2, 9.55], [1.68, 6.19, 10.41], [1.68, 3.65, 10.42], [0.13, 1.64, 10.41], [3.26, 4.92, 10.83], [-8.44, 8.2, 11.39], [-5.32, 11.48, 11.8], [-6.88, 6.92, 11.82], [-6.88, 9.47, 11.82], [-9.47, 6.92, 12.63], [0.9, 2.92, 12.63], [2.46, 4.92, 12.66], [-5.84, 8.2, 13.03], [0.65, 4.92, 13.66], [-7.65, 8.2, 14.03], [4.28, 6.2, 14.06], [-6.09, 10.2, 14.06], [1.67, 6.18, 14.89], [1.68, 3.65, 14.9], [0.15, 1.65, 14.88], [3.25, 4.91, 15.25], [-8.42, 8.2, 15.88], [-5.35, 11.48, 16.31], [-6.85, 6.97, 16.39], [-6.85, 9.48, 16.39], [-9.47, 6.93, 17.09], [0.95, 2.89, 17.12], [2.46, 4.97, 17.12], [-5.78, 8.26, 17.52], [0.61, 4.86, 18.04], [-7.31, 8.21, 18.85], [4.26, 6.05, 18.73], [-5.81, 10.29, 18.81], [1.4, 6.13, 19.31], [2.05, 3.79, 19.14], [0.44, 1.61, 19.27], [-1.74, 4.92, 6.57], [2.11, 8.2, 7.4], [-0.11, 4.92, 7.43], [3.46, 6.83, 7.37], [-1.73, 3.01, 7.37], [0.93, 6.9, 8.2], [-4.26, 2.94, 8.2], [-2.79, 4.92, 8.13], [-0.61, 1.64, 8.51], [-4.55, 4.92, 9.26], [-2.42, 1.64, 9.52], [-0.96, 6.2, 9.55], [-0.96, 3.64, 9.55], [-3.51, 6.19, 10.41], [-3.51, 3.65, 10.42], [0.13, 8.2, 10.41], [-1.92, 4.92, 10.83], [1.94, 8.2, 11.39], [-0.13, 4.92, 11.8], [3.5, 6.92, 11.82], [-1.69, 2.92, 11.82], [0.9, 6.92, 12.63], [-4.28, 2.92, 12.63], [-2.72, 4.92, 12.66], [-0.65, 1.64, 13.03], [-4.53, 4.92, 13.66], [-2.46, 1.64, 14.03], [-0.9, 6.2, 14.06], [-0.9, 3.64, 14.06], [-3.51, 6.19, 14.87], [-3.5, 3.63, 14.88], [0.14, 8.19, 14.87], [-1.96, 4.92, 15.21], [1.91, 8.13, 15.87], [-0.22, 4.87, 16.3], [3.54, 6.95, 16.32], [-1.71, 2.82, 16.41], [0.8, 6.88, 17.1], [-4.27, 2.83, 17.1], [-2.74, 4.91, 17.05], [-0.64, 1.61, 17.59], [-4.52, 4.8, 17.95], [2.86, 7.99, 18.79], [-1.21, 5.84, 18.83], [-0.78, 3.54, 18.76], [-3.68, 5.95, 19.29], [-3.19, 3.59, 19.07], [0.24, 8.12, 19.25], [2.36, 4.34, 31.83], [-6.75, 9.87, 29.65], [3.85, 4.91, 28.58], [2.35, 4.33, 27.49], [-6.76, 9.87, 25.4], [2.37, 4.34, 23.27], [-6.49, 11.43, 22.17], [-6.73, 9.8, 21.07], [-0.41, 4.77, 31.83], [0.86, 3.75, 29.65], [1.09, 5.35, 28.58], [-0.41, 4.77, 27.49], [0.85, 3.75, 25.39], [-0.41, 4.77, 23.28], [1.11, 5.36, 22.21], [0.85, 3.76, 21.09], [-4.21, 7.83, 31.83], [-2.94, 6.81, 29.65], [-2.72, 8.41, 28.58], [-4.22, 7.83, 27.49], [-2.95, 6.81, 25.4], [-4.22, 7.82, 23.29], [-2.72, 8.45, 22.23], [-2.89, 6.88, 21.13], [-6.98, 8.27, 31.83], [-5.71, 7.25, 29.65], [-5.48, 8.85, 28.58], [-6.98, 8.27, 27.49], [-5.72, 7.25, 25.4], [-6.99, 8.26, 23.3], [-5.5, 8.83, 22.22], [-5.72, 7.21, 21.08], [0.63, 2.15, 31.83], [-8.48, 7.68, 29.65], [2.13, 2.73, 28.58], [0.62, 2.15, 27.49], [-8.5, 7.69, 25.39], [0.6, 2.15, 23.27], [2.11, 2.75, 22.21], [-8.46, 7.69, 21.15], [-2.14, 2.59, 31.83], [-0.87, 1.56, 29.65], [-0.64, 3.17, 28.58], [-2.14, 2.58, 27.49], [-0.89, 1.56, 25.39], [-2.15, 2.61, 23.28], [-0.67, 3.19, 22.18], [-0.89, 1.6, 21.07], [-3.18, 5.21, 31.83], [-1.91, 4.19, 29.65], [-1.68, 5.79, 28.58], [-3.18, 5.21, 27.49], [-1.92, 4.19, 25.39], [-3.18, 5.22, 23.27], [-1.67, 5.81, 22.22], [-1.92, 4.26, 21.04], [-5.94, 5.65, 31.83], [-4.67, 4.62, 29.65], [-4.44, 6.23, 28.58], [-5.95, 5.64, 27.49], [-4.68, 4.62, 25.4], [-5.94, 5.63, 23.29], [-4.44, 6.23, 22.2], [-4.69, 4.65, 21.08], [-8.71, 6.08, 31.83], [-7.44, 5.06, 29.65], [-7.21, 6.66, 28.58], [-8.71, 6.08, 27.49], [-7.45, 5.07, 25.4], [-8.72, 6.08, 23.27], [-7.21, 6.65, 22.23], [-7.42, 5.07, 21.07], [4.08, 6.52, 31.83], [-5.02, 12.06, 29.65], [0.4, 0.54, 28.58], [4.08, 6.52, 27.49], [-5.03, 12.05, 25.39], [4.1, 6.51, 23.27], [0.38, 0.54, 22.18], [-5.0, 12.04, 21.02], [1.32, 6.96, 31.83], [2.59, 5.93, 29.65], [2.82, 7.54, 28.58], [1.32, 6.95, 27.49], [2.58, 5.93, 25.39], [1.34, 6.96, 23.29], [2.82, 7.54, 22.22], [2.67, 5.93, 21.11], [0.28, 9.58, 31.83], [1.55, 8.56, 29.65], [-3.41, 3.6, 28.58], [0.28, 9.58, 27.49], [1.54, 8.56, 25.39], [0.28, 9.59, 23.26], [-3.41, 3.64, 22.17], [1.59, 8.56, 21.1], [-2.49, 10.02, 31.83], [-1.21, 8.99, 29.65], [-6.17, 4.04, 28.58], [-2.49, 10.02, 27.49], [-1.22, 9.01, 25.4], [-2.49, 10.04, 23.28], [-6.18, 4.03, 22.17], [-1.24, 8.99, 21.04], [-5.25, 10.46, 31.83], [-3.98, 9.43, 29.65], [-3.75, 11.04, 28.58], [-5.25, 10.45, 27.49], [-3.99, 9.43, 25.4], [-5.25, 10.45, 23.27], [-3.76, 11.05, 22.19], [-4.0, 9.43, 21.11], [-1.45, 7.4, 31.83], [-0.18, 6.37, 29.65], [0.05, 7.98, 28.58], [-1.45, 7.39, 27.49], [-0.19, 6.38, 25.4], [-1.44, 7.42, 23.3], [0.06, 8.0, 22.2], [-0.16, 6.4, 21.15]], "relaxed_positions_A": [[-6.92, 4.92, 6.57], [-3.08, 8.2, 7.4], [-5.29, 4.92, 7.43], [-1.73, 6.83, 7.37], [-1.73, 9.56, 7.37], [-4.26, 6.9, 8.2], [-4.26, 9.5, 8.2], [-2.79, 11.48, 8.13], [-0.61, 8.2, 8.51], [-4.55, 11.47, 9.26], [-2.42, 8.2, 9.52], [-6.15, 6.2, 9.55], [-0.96, 10.2, 9.55], [-8.7, 6.19, 10.41], [-3.51, 10.21, 10.42], [-5.05, 8.2, 10.41], [-7.11, 4.92, 10.83], [-3.25, 8.2, 11.39], [-5.32, 4.92, 11.8], [-1.69, 6.92, 11.82], [-1.69, 9.47, 11.82], [-4.28, 6.92, 12.63], [-4.28, 9.47, 12.63], [-2.72, 11.48, 12.66], [-0.65, 8.2, 13.03], [-4.53, 11.48, 13.66], [-2.46, 8.2, 14.03], [-6.09, 6.2, 14.06], [-0.9, 10.2, 14.06], [-8.67, 6.21, 14.85], [-3.5, 10.19, 14.85], [-5.07, 8.21, 14.9], [-7.14, 4.91, 15.19], [-3.25, 8.18, 15.89], [-5.33, 4.91, 16.19], [-1.7, 6.93, 16.33], [-1.7, 9.45, 16.31], [-4.33, 6.89, 17.06], [-4.22, 9.48, 17.09], [-2.64, 11.49, 17.05], [-0.7, 8.22, 17.49], [-4.41, 11.52, 18.0], [-2.4, 8.15, 18.66], [-6.15, 5.85, 18.75], [-0.82, 10.18, 18.65], [-8.57, 6.26, 19.15], [-3.14, 10.36, 19.16], [-4.75, 8.14, 19.22], [3.45, 4.92, 6.57], [-8.27, 8.2, 7.4], [-5.29, 11.48, 7.43], [-6.92, 6.83, 7.37], [-6.92, 9.56, 7.37], [-9.45, 6.9, 8.2], [0.93, 2.94, 8.2], [2.4, 4.92, 8.13], [-5.8, 8.2, 8.51], [0.64, 4.92, 9.26], [-7.61, 8.2, 9.52], [4.22, 6.2, 9.55], [-6.15, 10.2, 9.55], [1.68, 6.19, 10.41], [1.68, 3.65, 10.42], [0.13, 1.64, 10.41], [3.26, 4.92, 10.83], [-8.44, 8.2, 11.39], [-5.32, 11.48, 11.8], [-6.88, 6.92, 11.82], [-6.88, 9.47, 11.82], [-9.47, 6.92, 12.63], [0.9, 2.92, 12.63], [2.46, 4.92, 12.66], [-5.84, 8.2, 13.03], [0.65, 4.92, 13.66], [-7.65, 8.2, 14.03], [4.28, 6.2, 14.06], [-6.09, 10.2, 14.06], [1.7, 6.19, 14.86], [1.71, 3.64, 14.87], [0.14, 1.65, 14.89], [3.26, 4.92, 15.25], [-8.42, 8.19, 15.89], [-5.31, 11.47, 16.27], [-6.85, 6.96, 16.38], [-6.88, 9.5, 16.4], [-9.49, 6.92, 17.08], [0.93, 2.89, 17.11], [2.53, 4.98, 17.14], [-5.79, 8.28, 17.51], [0.64, 4.86, 17.99], [-7.33, 8.2, 18.85], [4.26, 6.08, 18.73], [-5.77, 10.31, 18.85], [1.41, 6.17, 19.24], [2.05, 3.79, 19.12], [0.43, 1.64, 19.26], [-1.74, 4.92, 6.57], [2.11, 8.2, 7.4], [-0.11, 4.92, 7.43], [3.46, 6.83, 7.37], [-1.73, 3.01, 7.37], [0.93, 6.9, 8.2], [-4.26, 2.94, 8.2], [-2.79, 4.92, 8.13], [-0.61, 1.64, 8.51], [-4.55, 4.92, 9.26], [-2.42, 1.64, 9.52], [-0.96, 6.2, 9.55], [-0.96, 3.64, 9.55], [-3.51, 6.19, 10.41], [-3.51, 3.65, 10.42], [0.13, 8.2, 10.41], [-1.92, 4.92, 10.83], [1.94, 8.2, 11.39], [-0.13, 4.92, 11.8], [3.5, 6.92, 11.82], [-1.69, 2.92, 11.82], [0.9, 6.92, 12.63], [-4.28, 2.92, 12.63], [-2.72, 4.92, 12.66], [-0.65, 1.64, 13.03], [-4.53, 4.92, 13.66], [-2.46, 1.64, 14.03], [-0.9, 6.2, 14.06], [-0.9, 3.64, 14.06], [-3.5, 6.2, 14.85], [-3.49, 3.63, 14.85], [0.12, 8.19, 14.89], [-1.94, 4.92, 15.21], [1.93, 8.15, 15.88], [-0.14, 4.87, 16.23], [3.52, 6.93, 16.33], [-1.7, 2.86, 16.37], [0.81, 6.89, 17.07], [-4.28, 2.86, 17.07], [-2.68, 4.92, 17.07], [-0.64, 1.62, 17.56], [-4.5, 4.82, 17.92], [2.85, 8.03, 18.74], [-1.2, 5.84, 18.81], [-0.77, 3.58, 18.75], [-3.67, 5.94, 19.27], [-3.2, 3.59, 19.05], [0.24, 8.15, 19.21], [2.33, 4.36, 31.77], [-6.77, 9.89, 29.59], [3.83, 4.94, 28.52], [2.33, 4.35, 27.44], [-6.79, 9.89, 25.35], [2.33, 4.34, 23.24], [-6.53, 11.45, 22.16], [-6.78, 9.83, 21.06], [-0.44, 4.79, 31.77], [0.83, 3.77, 29.59], [1.06, 5.37, 28.52], [-0.44, 4.79, 27.44], [0.81, 3.77, 25.35], [-0.44, 4.8, 23.24], [1.07, 5.37, 22.17], [0.81, 3.75, 21.09], [-4.24, 7.86, 31.77], [-2.97, 6.83, 29.59], [-2.74, 8.43, 28.52], [-4.24, 7.85, 27.44], [-2.98, 6.83, 25.36], [-4.25, 7.84, 23.26], [-2.75, 8.47, 22.23], [-2.92, 6.91, 21.12], [-7.01, 8.29, 31.77], [-5.74, 7.27, 29.59], [-5.51, 8.87, 28.52], [-7.01, 8.29, 27.44], [-5.75, 7.26, 25.36], [-7.02, 8.28, 23.26], [-5.53, 8.84, 22.2], [-5.76, 7.23, 21.08], [0.6, 2.17, 31.77], [-8.5, 7.7, 29.59], [2.1, 2.75, 28.52], [0.6, 2.17, 27.44], [-8.53, 7.7, 25.35], [0.57, 2.17, 23.25], [2.08, 2.76, 22.2], [-8.5, 7.71, 21.14], [-2.17, 2.61, 31.77], [-0.9, 1.58, 29.59], [-0.67, 3.19, 28.52], [-2.17, 2.6, 27.44], [-0.92, 1.58, 25.35], [-2.18, 2.62, 23.25], [-0.7, 3.19, 22.17], [-0.93, 1.59, 21.06], [-3.21, 5.23, 31.77], [-1.93, 4.21, 29.59], [-1.71, 5.81, 28.52], [-3.21, 5.23, 27.44], [-1.95, 4.21, 25.35], [-3.2, 5.23, 23.24], [-1.71, 5.83, 22.19], [-1.93, 4.27, 21.04], [-5.97, 5.67, 31.77], [-4.7, 4.64, 29.59], [-4.47, 6.25, 28.52], [-5.97, 5.66, 27.44], [-4.71, 4.64, 25.35], [-5.97, 5.65, 23.26], [-4.46, 6.25, 22.17], [-4.73, 4.68, 21.08], [-8.74, 6.11, 31.77], [-7.47, 5.08, 29.59], [-7.24, 6.68, 28.52], [-8.74, 6.1, 27.44], [-7.48, 5.09, 25.36], [-8.75, 6.09, 23.24], [-7.24, 6.67, 22.21], [-7.45, 5.09, 21.07], [4.06, 6.54, 31.77], [-5.05, 12.08, 29.59], [0.37, 0.56, 28.52], [4.05, 6.54, 27.44], [-5.06, 12.07, 25.35], [4.08, 6.52, 23.24], [0.35, 0.55, 22.16], [-5.04, 12.05, 21.04], [1.29, 6.98, 31.77], [2.56, 5.96, 29.59], [2.79, 7.56, 28.52], [1.29, 6.98, 27.44], [2.55, 5.95, 25.35], [1.3, 6.97, 23.25], [2.79, 7.54, 22.2], [2.61, 5.94, 21.11], [0.25, 9.6, 31.77], [1.52, 8.58, 29.59], [-3.44, 3.62, 28.52], [0.25, 9.6, 27.44], [1.51, 8.58, 25.35], [0.26, 9.62, 23.23], [-3.43, 3.66, 22.14], [1.55, 8.58, 21.1], [-2.51, 10.04, 31.77], [-1.24, 9.02, 29.59], [-6.2, 4.06, 28.52], [-2.52, 10.04, 27.44], [-1.25, 9.03, 25.35], [-2.51, 10.06, 23.26], [-6.22, 4.04, 22.16], [-1.29, 9.0, 21.05], [-5.28, 10.48, 31.77], [-4.01, 9.45, 29.59], [-3.78, 11.06, 28.52], [-5.28, 10.47, 27.44], [-4.02, 9.45, 25.36], [-5.28, 10.46, 23.24], [-3.78, 11.07, 22.17], [-4.04, 9.44, 21.11], [-1.48, 7.42, 31.77], [-0.2, 6.39, 29.59], [0.02, 8.0, 28.52], [-1.48, 7.41, 27.44], [-0.22, 6.39, 25.35], [-1.46, 7.44, 23.27], [0.02, 8.01, 22.18], [-0.21, 6.42, 21.12]], "largest_force_eV_per_A": 0.053}, "notes_on_the_results": {"warnings": ["The crystals have begun to react or mix, and the values include that. These atoms have lost at least half of their shortest bonds to their own crystal, and are bonded to the other: 2 Cr of Cr₃C (from C to Cr)."]}, "run_times": ["structure search with the learned potential PET-MAD and D3 (264 atoms): 869 s on 16 vCPUs (Intel Xeon).", "r²SCAN+rVV10 relaxation of a slab in our DFT code, 7 runs (120 to 264 atoms): 225 to 2,619 s each on 16 vCPUs (Intel Xeon).", "r²SCAN+rVV10 single point of a slab in our DFT code, 2 runs (264 atoms): 536 to 803 s each on 60 vCPUs (AMD EPYC, Intel Xeon).", "r²SCAN+rVV10 single point of a slab in our DFT code, 5 runs (120 to 264 atoms): 224 to 1,471 s each on 16 vCPUs (Intel Xeon).", "r²SCAN+rVV10 single point of a slab in our DFT code, with no result as it stopped with an error, 4 runs: 1,187 to 2,407 s each on 16 vCPUs (Intel Xeon)."]}